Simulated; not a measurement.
{"formula": "Pb5Cu(SeO3)4Cl4", "space_group": "C2/c", "property": "band gap", "method": {"name": "HSE06, without phonons or spin–orbit coupling, but for the values that name the coupling", "program": "dft", "known_error": "In our tests on nine magnetic oxides of copper, HSE06's gap was always wider than the measured one, by 1.4 eV on average."}, "notes": ["Whether the gap is direct is judged in the zone of the magnetic cell, which is twice as large as the crystal's primitive cell and folds its bands.", "Excitations within a partly filled d shell can absorb light far below this gap.", "That is with the moments along c, and is only an estimate, since a magnet's band edges may be other states in the two methods.", "The remaining notes are on the crystal's structure and ground state.", "r²SCAN can choose the wrong magnetic order, or give one to a crystal that really has none."], "values": {"band_gap_eV": 3.29, "gap_type": "direct", "least_direct_gap_eV": 3.29, "band_gap_with_spin_orbit_eV": 3.28, "sizes_of_the_largest_moments_within_atomic_spheres_μB": {"Cu": 0.77}}, "structure": {"cell": {"a": 24.939, "b": 5.447, "c": 14.182, "beta": 101.98}, "sites": [["Pb", "4e", 0, 0.0643, 0.25], ["Pb", "8f", 0.1086, 0.4331, 0.6772], ["Pb", "8f", 0.2309, 0.016, 0.1309], ["Cu", "4a", 0, 0, 0], ["Se", "8f", 0.0445, 0.4873, 0.9172], ["Se", "8f", 0.1653, 0.0093, 0.3254], ["Cl", "8f", 0.1103, 0.0205, 0.5392], ["Cl", "8f", 0.2067, 0.4975, 0.0392], ["O", "8f", -0.0001, 0.2392, 0.892], ["O", "8f", 0.0055, 0.2869, 0.0883], ["O", "8f", 0.0616, 0.4571, 0.3107], ["O", "8f", 0.1005, 0.0502, 0.765], ["O", "8f", 0.1855, 0.2527, 0.2654], ["O", "8f", 0.1957, 0.2236, 0.7709]], "relaxed_in": "r²SCAN", "starting_structure": "a measured one from the Crystallography Open Database"}, "ground_state": {"method": "r²SCAN", "program": "dft", "energy_above_hull_meV_per_atom": 0, "band_gap_eV": 1.28, "band_gap_with_spin_orbit_eV": 1.26, "magnetic_order": "antiferromagnetic"}, "notes_on_the_results": {"notes": ["The gap with spin–orbit coupling is HSE06's, less the 0.01 eV that the coupling takes from the gap in r²SCAN on this structure."]}, "run_times": {"this_property": ["HSE06 single point with band energies (104 atoms, 4 k-points, bands at 2 k-points, spin-polarised): 45 min on 32 vCPUs (AMD EPYC)."]}}